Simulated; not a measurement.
{"what": "The least recoil energy that knocks MoO₄ off a surface, as in sputtering and in the ion step of plasma atomic layer etching", "surface": "a monolayer of MoS₂, then modified (S replaced by 2 O: 4 in the cell, or 2.9 per nm²)", "kick": "It's given to the group MoO₄, led by its Mo, with ligands that it shared with its neighbours, along the outward normal. All its atoms get the same velocity, whereas a real collision usually hits one. Of a recoil of the Mo alone, only 60% would be the motion of the group as a whole, so its threshold could be quite different.", "series": "Other records change the material, its ending, the modifier, its coverage, the kicked atoms or the angle.", "method": "Born–Oppenheimer molecular dynamics in plane-wave PAW DFT, with r²SCAN in VASP, a cutoff of 400 eV and no dipole correction. It has Γ alone, Gaussian smearing of 0.08 eV, whose free energy it follows, and the PAW files Mo, O and S.", "search": "The kicked atoms are given one common velocity, and the rest start still, at 0 K. Velocity Verlet moves them on VASP's forces, with no thermostat and a time step that keeps each move under about 0.1 Å. As bonds stretch, the electrons are solved again from spin-polarised starts, and a lower state is taken. A trial near the threshold then goes back to about where that state became the lower. The energy that it still gains is added to the outward motion of the kicked atoms and their ligands. A trial ends once the leading atom has turned back, or has come clear, with whatever it carries, by 2.5 Å more than the covalent radii's sum and at least 4 Å, or by 0.8 Å less once it's over the whole slab and pulled by under 0.2 eV/Å. One that does neither in 1.6 ps or 700 steps, or that nears the slab's next image, counts as not leaving. One that is clear counts as leaving if it has energy to spare. That is its kinetic energy along the normal, less the binding that remains and the numerical drift of the total energy, of which a hot molecule, or one with atoms that weren't kicked, is charged only its rise's share. The binding comes from the slab and the fragment calculated apart, each neutral and as it stands. Kicks are tried until one that takes it off and one that doesn't lie within 6%. That assumes that a stronger kick never does less, which can fail where the atom runs into others or can take them with it. Where that seemed likely, a weaker kick was tried too.", "limits": "This is one site and one direction, and counts only the first flight. What leaves is taken to be neutral, and the electrons stay in their lowest state that was found. Their total spin is free to change, which a real flight may be too quick for, and would then cost more. There are no vibrations, which would spread the threshold, and no spin–orbit coupling, which would lower it for a heavy open-shell atom. It isn't the ion energy at which sputtering begins, since an ion passes on only part of its energy, and that has to be turned outwards.", "check_against_measurements": "Three thresholds in r²SCAN were checked against electron-beam damage. A threshold's largest part is the energy to free an atom, which was checked by 24 elements' cohesive energies, without zero-point or spin–orbit terms. In r²SCAN those are a mean of 0.36 eV (6%) off, and the differences between elements 0.51 eV (25%), of which 94% have the right sign. The three thresholds meet the marks that were set beforehand, and those differences miss theirs, of 20%. Neither check has a surface of this sort, so it's unchecked.", "slab": "Mo₁₆O₈S₂₈, over 140 Å². The sheet has the bulk crystal's lattice, and hangs free. The modified layer is the lowest, in r²SCAN+rVV10 in our DFT code, of those that learned potentials proposed after 20,182 trial structures. A plasma leaves a layer that is less ordered, and often thicker. Its lattice is r²SCAN+rVV10's, from our DFT code. Its free atoms were relaxed in r²SCAN in VASP, to a largest force of 0.04 eV/Å.", "threshold_in_r²SCAN": {"eV": 7.83, "between_eV": [7.592, 8.01], "found": "where the spare energy vanishes, by interpolation", "the_Mo_leaves_just_above_it_as": "MoO₅S"}, "the_kicked_atoms": {"about": "In r²SCAN, before the kick. Bonds are judged by distance, up to 1.25 times the covalent radii's sum, but none is counted between a compound's cations, and only one for an H on a non-metal. Bader's charges scatter by about 0.1 e between like atoms.", "kicked_mass_Da": 159.9, "depth_of_the_Mo_under_the_highest_atom_Å": 1.53, "bonds_to_the_rest_Å": {"Mo–S": [2.73], "O–Mo": [2.11, 2.12, 2.12, 2.13], "O–S": [1.57]}, "bonds_within_the_group_Å": {"Mo–O": [1.69, 1.95, 1.96, 1.97]}, "Bader_charges_e": {"the_kicked_Mo": 2.11, "the_whole_group": -1.76, "mean_of_the_atoms_that_hold_it": {"Mo": 1.27, "S": 0.89}}, "the_slab's_gap_on_these_k_points_eV": 0.48, "the_slab's_moment_μB": 0.0}, "frozen_removal_energy": {"about": "The energy to take the kicked atoms far away with every atom frozen, theirs and the slab's, as single points on the r²SCAN structure. The slab and the free atoms are each neutral, and each the lowest that a few starting spins led to. The other methods start from r²SCAN's electronic states, and only rVV10 has long-range dispersion. Nothing relaxes, so it's more than a desorption energy.", "eV": {"r²SCAN": 10.03, "r²SCAN+rVV10": 10.59, "PBEsol": 10.37, "RPBE": 7.81, "HSE06": 9.79}, "the_methods": "agree that it costs energy", "spread_eV": 2.78, "spread_%_of_r²SCAN's": 27.7, "moments_in_r²SCAN_μB": {"free MoO₄": 2, "the slab that is left": 0.0}}, "trials_in_r²SCAN": [{"kick_eV": 7.592, "outcome": "MoO₅S comes clear, but would fall back", "after_fs": 919, "steps_calculated": 311, "highest_rise_of_the_group's_centre_Å": 6.24, "binding_that_remains_eV": 0.21, "spare_eV": -0.16, "drift_of_the_total_energy_%_of_the_kick": 8.0}, {"kick_eV": 8.01, "outcome": "MoO₅S leaves", "after_fs": 624, "steps_calculated": 214, "highest_rise_of_the_group's_centre_Å": 6.55, "spare_eV": 0.12, "drift_of_the_total_energy_%_of_the_kick": 6.2}, {"kick_eV": 8.451, "outcome": "MoO₅S leaves", "after_fs": 577, "steps_calculated": 200, "highest_rise_of_the_group's_centre_Å": 6.87, "binding_that_remains_eV": 0.1, "spare_eV": 0.5, "drift_of_the_total_energy_%_of_the_kick": 5.0}, {"kick_eV": 9.853, "outcome": "MoO₅S leaves", "after_fs": 273, "steps_calculated": 104, "highest_rise_of_the_group's_centre_Å": 5.07, "binding_that_remains_eV": 0.2, "spare_eV": 1.39, "drift_of_the_total_energy_%_of_the_kick": 3.2}, {"kick_eV": 14.34, "outcome": "MoO₅S leaves", "after_fs": 183, "steps_calculated": 87, "highest_rise_of_the_group's_centre_Å": 5.3, "kinetic_energy_along_the_normal_eV": 5.23, "binding_that_remains_eV": 0.21, "spare_eV": 4.82, "drift_of_the_total_energy_%_of_the_kick": 2.0}], "the_slowest_flight_that_left": {"about": "In r²SCAN, after the kick of 8.01 eV. The rise, the kinetic energy and the pull are along the normal, for the centre of mass of the kicked atoms with any ligands that hung on them, less any that have broken away. Their moment is that within the PAW spheres, which hold only part of it.", "columns": ["fs", "rise_Å", "kinetic_energy_eV", "the_cell's_potential_energy_eV", "pull_back_eV_per_Å", "moment_μB"], "rows": [[16.92, 0.5, 6.06, 1.72, 5.92, 0.58], [40.57, 1.05, 3.4, 3.06, 3.16, 0.0], [67.15, 1.54, 2.31, 3.91, 1.6, 0.0], [101.37, 2.04, 1.55, 4.69, -0.15, 0.0], [139.22, 2.52, 1.21, 4.9, 0.46, 0.0], [185.37, 3.02, 0.86, 5.11, 0.73, 0.0], [235.01, 3.51, 0.77, 5.52, -0.26, 0.0], [292.01, 4.02, 5.01, -1.9, 0.0], [352.01, 4.51, 0.45, 5.73, -0.21, 0.0], [417.94, 5.0, 0.36, 5.94, -0.5, 0.16], [486.94, 5.51, 0.34, 5.78, 0.29, 0.0], [549.93, 6.0, 0.52, 5.68, -2.39, 0.0], [618.93, 6.51, 0.43, 6.0, -0.7, 0.0]], "hardest_pull_eV_per_Å": 5.93, "at_a_rise_of_Å": 0.58, "as_MoO₅S_comes_clear": {"angle_from_the_normal_deg": 38, "kinetic_energy_of_its_sideways_motion_eV": 0.3, "kinetic_energy_of_its_rotation_and_vibration_eV": 0.94, "kinetic_energy_of_the_slab_eV": 0.92, "largest_move_of_an_atom_of_the_slab_Å": 1.45}}, "tests_of_the_method": {"The frozen removal energy in r²SCAN on a shifted 2×2 mesh": {"eV": 10.02, "difference_eV": -0.01, "difference_%": -0.1}}, "structure": {"about": "In Å, with atoms counted from 0.", "cell": [[12.693, 0.0, 0.0], [-6.346, 10.992, 0.0], [0.0, 0.0, 19.3]], "symbols": ["S", "S", "S", "S", "S", "S", "S", "S", "S", "S", "S", "S", "S", "S", "S", "S", "Mo", "Mo", "Mo", "Mo", "Mo", "Mo", "Mo", "S", "Mo", "Mo", "Mo", "Mo", "Mo", "Mo", "S", "S", "S", "S", "S", "O", "S", "S", "S", "Mo", "S", "S", "Mo", "Mo", "O", "O", "O", "O", "O", "S", "O", "O"], "positions": [[1.613, 0.924, 2.03], [-0.036, 3.614, 1.807], [-1.642, 6.42, 1.818], [-3.148, 9.183, 2.039], [4.782, 0.924, 2.059], [3.188, 3.742, 2.019], [1.548, 6.396, 2.061], [0.088, 9.132, 2.046], [7.929, 0.899, 2.062], [6.333, 3.666, 2.051], [4.775, 6.444, 2.029], [3.212, 9.143, 2.077], [11.13, 0.893, 2.003], [9.488, 3.655, 1.937], [7.919, 6.458, 2.006], [6.351, 9.171, 2.049], [-0.012, 1.904, 3.509], [-1.581, 4.589, 3.397], [-3.121, 7.288, 3.517], [-4.747, 10.087, 3.601], [3.181, 1.886, 3.587], [1.409, 4.548, 3.457], [-1.531, 10.057, 3.599], [-3.112, 9.105, 5.125], [1.712, 10.056, 3.592], [0.012, 12.836, 3.624], [6.357, 7.332, 3.581], [4.771, 10.108, 3.586], [3.202, 12.853, 3.556], [1.615, 15.595, 3.553], [7.913, 11.995, 5.118], [0.009, 14.719, 5.127], [-4.697, 6.421, 5.114], [4.801, 11.986, 5.116], [11.106, 11.914, 5.155], [-1.609, 6.328, 4.547], [1.641, 11.911, 5.139], [3.274, 14.726, 5.078], [6.365, 9.18, 5.192], [-0.112, 7.19, 3.483], [1.279, 6.064, 6.491], [3.099, 3.811, 5.067], [4.069, 7.85, 5.828], [-1.556, 15.692, 3.56], [4.897, 6.402, 4.82], [0.069, 6.588, 7.05], [1.123, 6.114, 4.795], [3.264, 9.352, 4.86], [2.329, 7.233, 6.524], [0.093, 9.027, 5.089], [-0.081, 3.693, 4.547], [4.75, 8.08, 7.362]], "held_atoms": [], "kicked_atoms": [42, 51, 44, 47, 48], "direction_of_the_kick": [0, 0, 1], "moves_of_over_0.2_Å_by_the_end_of_the_trial_at_8.01_eV": {"S 0": [0.23, 0.0, 0.85], "S 1": [0.26, 0.11, 0.81], "S 2": [0.2, 0.1, 0.79], "S 3": [0.16, 0.07, 0.81], "S 4": [0.14, 0.09, 0.81], "S 5": [0.17, 0.07, 0.99], "S 6": [0.16, -0.01, 0.77], "S 7": [0.19, 0.03, 0.7], "S 8": [0.13, 0.13, 0.66], "S 9": [0.11, 0.15, 0.87], "S 10": [-0.03, 0.16, 1.44], "S 11": [0.19, -0.19, 1.39], "S 12": [0.21, 0.05, 0.71], "S 13": [0.17, 0.19, 0.76], "S 14": [0.15, 0.1, 0.82], "S 15": [0.1, 0.03, 0.85], "Mo 16": [0.17, 0.06, 0.75], "Mo 17": [0.19, 0.09, 0.77], "Mo 18": [0.2, 0.05, 0.8], "Mo 19": [0.12, -0.01, 0.85], "Mo 20": [0.16, 0.01, 0.88], "Mo 21": [0.12, 0.08, 0.97], "Mo 22": [0.2, 0.05, 0.73], "S 23": [0.21, 0.06, 0.77], "Mo 24": [0.08, 0.23, 0.68], "Mo 25": [0.16, 0.08, 0.77], "Mo 26": [0.27, 0.07, 0.88], "Mo 27": [0.19, 0.18, 0.83], "Mo 28": [0.17, 0.13, 0.68], "Mo 29": [0.17, 0.1, 0.86], "S 30": [0.11, -0.03, 0.79], "S 31": [0.25, 0.01, 0.93], "S 32": [0.28, 0.07, 0.88], "S 33": [0.13, 0.21, 0.74], "S 34": [0.21, 0.0, 0.79], "O 35": [0.18, 0.05, 0.81], "S 36": [0.22, 0.12, 0.74], "S 37": [0.21, 0.08, 0.76], "S 38": [-0.01, 0.01, 0.87], "Mo 39": [0.21, 0.04, 0.8], "S 40": [0.64, 0.28, 2.45], "S 41": [0.11, -0.01, 0.97], "Mo 42": [-2.79, -1.09, 6.67], "Mo 43": [0.22, -0.06, 1.0], "O 44": [-2.95, -0.85, 8.72], "O 45": [0.57, 0.33, 1.62], "O 46": [0.19, 0.16, 0.79], "O 47": [-2.1, -0.84, 7.99], "O 48": [-0.11, -1.25, 3.86], "S 49": [0.24, 0.04, 0.74], "O 50": [0.08, 0.05, 0.82], "O 51": [-5.21, -1.68, 4.96]}}, "run_times": ["r²SCAN relaxation in VASP (52 atoms): 2,535 s on 16 vCPUs (AMD EPYC).", "single point in VASP (r²SCAN), 9 runs (45 to 52 atoms): 133 to 619 s each on 16 vCPUs (AMD EPYC, Intel Xeon).", "single points of a free atom or molecule in VASP, in several spin states (r²SCAN), 6 runs (5 to 7 atoms): 242 to 1,067 s each on 16 vCPUs (AMD EPYC, Intel Xeon).", "a leg of a r²SCAN trajectory in VASP, 25 runs (52 atoms): 1,058 to 5,228 s each on 16 vCPUs (AMD EPYC, Intel Xeon).", "single points in VASP (r²SCAN, r²SCAN+rVV10, PBEsol, RPBE), 2 runs (47 to 52 atoms): 331 to 390 s each on 16 vCPUs (AMD EPYC).", "single points of a free atom or molecule in VASP, in several spin states (r²SCAN, r²SCAN+rVV10, PBEsol, RPBE) (5 atoms): 645 s on 16 vCPUs (Intel Xeon).", "r²SCAN single point in VASP, with Bader's charges by critic2 (52 atoms): 250 s on 16 vCPUs (AMD EPYC).", "single points in VASP (r²SCAN, HSE06), 2 runs (47 to 52 atoms): 874 to 1,099 s each on 16 vCPUs (AMD EPYC, Intel Xeon).", "single points of a free atom or molecule in VASP, in several spin states (r²SCAN, HSE06) (5 atoms): 725 s on 16 vCPUs (AMD EPYC)."]}